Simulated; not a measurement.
{"formula": "Y3Ru2Sn3", "space_group": "C2/m", "property": "Mössbauer parameters", "of": {"nucleus": "99Ru"}, "method": {"name": "r²SCAN", "program": "dft", "known_error": "In our tests its isomer shifts missed 11 measured ones by 0.06 mm/s on average, of a range of 1.9."}, "notes": ["The parameters are for atoms at rest. Velocities are for the γ ray of 89.4 keV. The coupling is eQVzz, for the excited level's tabulated quadrupole moment Q of +231 mb (Stone, IAEA, INDC(NDS)-0833, 2021).", "The isomer shift is against Ru metal, from the density at the nucleus by a straight line that is fitted to the measured shifts of 11 sites. Four of those are complex ions, which we calculated in salts of our own choice. We haven't compared this nucleus's calculated couplings with measured ones.", "Spin–orbit coupling is left out, which can move the gradients at and beside Sn. In our tests it moved some heavy elements' by next to nothing, and Bi's in Bi₂Se₃ by over half."], "values": {"sites": {"Ru": {"isomer_shift_mm_per_s": -0.32, "quadrupole_coupling_mm_per_s": 1.22, "Vzz_1e21_V_per_m2": 15.8, "asymmetry": 0.61, "Vzz_axis": "towards a neighbouring Y"}}}, "structure": {"cell": {"a": 15.948, "b": 4.688, "c": 5.167, "beta": 100.54}, "sites": [["Y", "2a", 0, 0, 0], ["Y", "4i", 0.1679, 0, 0.5821], ["Ru", "4i", 0.2091, 0, 0.1022], ["Sn", "2d", 0, 0.5, 0.5], ["Sn", "4i", 0.3639, 0, 0.9301]], "relaxed_in": "r²SCAN", "starting_structure": "a calculated one from the Alexandria database"}, "ground_state": {"method": "r²SCAN", "program": "dft", "energy_above_hull_meV_per_atom": 115, "magnetic_order": "none"}, "notes_on_the_results": {"notes": ["By Löwdin's projections, Ru's d orbitals hold 7.63 electrons, and dxy + dx²−y² − (dxz + dyz)/2 − dz² is −0.18, with z along the axis of Vzz. These counts move charge from anions to cations, so they compare only between sites with like neighbours, and to about 0.03 electron. A positive imbalance makes Vzz more positive, but uneven p orbitals, which aren't counted, often outweigh it."]}, "run_times": {"this_property": ["r²SCAN single point with electric field gradients, 2 runs (8 atoms): 19 s (2,304 k-points) and 23 s (960 k-points) on 16 vCPUs.", "r²SCAN single point (8 atoms, 540 k-points): 7 s on 16 vCPUs (AMD EPYC).", "Together these used 13 vCPU-minutes."]}}